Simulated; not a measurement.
{"formula": "KPbPu2Cl8", "space_group": "P2/m", "property": "Bader charges", "method": {"name": "r²SCAN+U (U = 1 eV on Pu), with Bader's analysis of the density", "program": "our DFT code", "known_error": "In our tests on over 100 crystals, our DFT code's and VASP's mean charges of an element differed by 0.01 e in the median, and by about 0.3 e at most, in perchlorates, where our DFT code's match a calculation with all the electrons."}, "notes": ["A Bader charge is not an oxidation state: in a salt it's usually smaller, and in an alloy it also counts how the atoms share the space.", "Our own script averages the atoms' charges, and gives any maximum of the density on a bond between two like atoms of a non-metal or metalloid to those atoms.", "Electrons between the atoms, as in an electride, count as an atom's unless the density has a maximum there.", "The values leave out spin–orbit coupling.", "The remaining notes are on the crystal's structure and ground state.", "The ground state's moments on plutonium are the spins alone, without the orbital moments that spin–orbit coupling brings. The real moments on plutonium, and their order, may be quite different, and in many such metals they vanish.", "r²SCAN+U can choose the wrong magnetic order, or give one to a crystal that really has none."], "caution": "The crystal's structure or ground state is in some doubt; see the notes after the results.", "structure": {"cell": {"a": 6.634, "b": 8.818, "c": 6.706, "beta": 91.09}, "sites": [["K", "1a", 0, 0, 0], ["Pb", "1b", 0, 0.5, 0], ["Pu", "2l", 0.5, 0.249, 0.5], ["Cl", "2m", 0.2752, 0, 0.635], ["Cl", "2n", 0.2692, 0.5, 0.6495], ["Cl", "4o", 0.2533, 0.2642, 0.1612]], "relaxed_in": "r²SCAN+U (U = 1 eV on Pu)", "starting_structure": "a calculated one from the Alexandria database"}, "values": {"mean_charges_e": {"K": 0.86, "Pb": 1.37, "Pu": 1.86, "Cl": -0.74}, "mean_basin_volumes_Å3": {"K": 21.1, "Pb": 24.8, "Pu": 23.0, "Cl": 36.1}}, "ground_state": {"method": "r²SCAN+U", "program": "our DFT code", "energy_above_hull_meV_per_atom": 98, "magnetic_order": "ferromagnetic", "kind_of_order_is_decided_in_this_method": false}, "notes_on_the_results": {"notes": ["The basins leave out 3% of the cell, where the density is under 0.001 electrons per bohr³.", "The remaining notes are on the crystal's structure and ground state.", "The magnetic order is undecided, since the lowest states are too close to rank with confidence.", "The ground state's Fermi level lies about 0.1 eV above a gap of about 0.9 eV, with 1 electron between them for every 12 atoms, and about 0.2 eV below a gap of about 0.5 eV, with 1 hole between them for every 12 atoms.", "The crystal comes out as a metal with its U, which suits insulators: a U favours moments, and an order of charges or orbitals that would open a gap can be missed.", "Spin–orbit coupling takes the ground state's density of states at the Fermi level from 0.42 to 0.50 per eV per atom."]}, "run_times": {"this_property": ["Our DFT code, r²SCAN+U single point with Bader charges (12 atoms, 256 k-points, spin-polarised): 3.4 min on 16 vCPUs (Intel Xeon)."]}}